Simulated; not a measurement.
{"formula": "Eu3In2P4", "space_group": "Pnnm", "property": "relaxed structure and ground state", "method": {"name": "rVV10", "program": "VASP 6.6.1", "in_general": "The crystal is relaxed with density functional theory in VASP, a plane-wave PAW code, using rVV10, a nonlocal van der Waals functional, with spin. DFT starts from a learned potential's guess (PET-MAD or PET-OMat) where that lies near the starting structure, and from the starting structure too where the guess goes far. A few collinear magnetic orders are tried wherever a moment survives, and the relaxation keeps the starting symmetry unless such an order lowers it. All this is at 0 K, for perfectly ordered crystals, without zero-point energy, spin–orbit coupling or a Hubbard U. VASP gives the energies, forces and stresses, and our own optimiser moves the atoms and the cell, with the stress corrected for the finite cutoff."}, "caution": "Some of these results are doubtful; see the notes after them.", "values": {"volume_Å3_per_atom": 25.33, "density_g_per_cm3": 5.9, "formation_energy_eV_per_atom": -0.881, "band_gap_eV": 0.0, "magnetic_order": "ferromagnetic", "net_spin_moment_μB_per_formula_unit": 20.87, "largest_atomic_spin_moment_μB": 6.71}, "structure": {"cell": {"a": 6.544, "b": 16.059, "c": 4.338}, "sites": [["Eu", "2a", 0, 0, 0], ["Eu", "4g", 0.2928, 0.1969, 0], ["In", "4g", 0.1455, 0.4103, 0], ["P", "4g", 0.2223, 0.8276, 0], ["P", "4g", 0.2515, 0.5708, 0]], "relaxed_in": "rVV10", "starting_structure": "a measured one from the Crystallography Open Database", "before_relaxation": {"space_group": "Pnnm", "cell": {"a": 6.699, "b": 16.097, "c": 4.271}, "sites": [["Eu", "2a", 0, 0, 0], ["Eu", "4g", 0.2901, 0.1985, 0], ["In", "4g", 0.1376, 0.4138, 0], ["P", "4g", 0.2395, 0.8324, 0], ["P", "4g", 0.2425, 0.5687, 0]]}}, "measured": ["Measured at 90 K: a = 6.699 Å, b = 16.097 Å and c = 4.271 Å (Jiang et al., Inorganic Chemistry, 2005; COD 4309280). The relaxed volume is 1.0% smaller. In the measured cell, the relaxed fractional coordinates put every atom within 0.14 Å of its measured place."], "notes_on_the_results": {"notes": ["Relaxed Eu₃In₂P₄: space group Pnnm, 18 atoms in the primitive cell, 25.33 Å³ per atom, 5.90 g/cm³", "Neighbours: Eu1 has 6 P (4 at 2.94 and 2 at 3.13 Å), 4 In at 3.49 Å and 2 Eu at 3.70 Å [EuP₆ octahedron, angles 85 to 95°]. Eu2 has 6 P at 2.98 to 3.39 Å, 3 In (1 at 3.56 and 2 at 3.61 Å) and 1 Eu at 3.70 Å [EuP₆ octahedron, uneven bonds, angles 80 to 97°]. In has 4 P (1 at 2.62, 1 at 2.67 and 2 at 2.69 Å), 1 In at 3.45 Å and 5 Eu (2 at 3.49, 1 at 3.56 and 2 at 3.61 Å) [InP₄ tetrahedron, angles 98 to 113°]. P1 has 2 In at 2.69 Å (108° apart) and 5 Eu at 3.02 to 3.39 Å. P2 has 2 In at 2.62 and 2.67 Å (82° apart) and 4 Eu (2 at 2.94 and 2 at 2.98 Å).", "Formation energy: −0.881 eV per atom, from bcc Eu (space group Im-3m, antiferromagnetic in rVV10), fcc In (space group Fm-3m, not its usual form) and black P (space group Cmce; measured enthalpies usually start from red P or else from white P, which lies higher).", "Magnetism: ferromagnetic, with a net moment of 20.87 μB per formula unit (μ₀M = 1.067 T). The moments within atomic spheres, whose radii are about 0.4 of each atom's shortest bond and so grow with it, are Eu1 6.64, Eu2 6.71, P2 −0.04 μB.", "This is the lowest state found from ten collinear starts. On the structure relaxed from parallel spins, rougher runs with fewer k-points give the states these energies in meV per Eu, by the share of pairs that are opposed: parallel, 0; half of Eu1–Eu2 at 3.70 Å, none of Eu2–Eu2 at 4.28 Å and half of Eu1–Eu2 at 5.60 Å, +10.8; none of Eu1–Eu2 at 3.70 Å, all of Eu2–Eu2 at 4.28 Å and none of Eu1–Eu2 at 5.60 Å, +12.0; all of Eu1–Eu2 at 3.70 Å, none of Eu2–Eu2 at 4.28 Å and all of Eu1–Eu2 at 5.60 Å, +19.4. With the full k-points, and relaxed only where that promised a gain, the best other state lies 10.2 meV per Eu higher. The list leaves out further states, from +17.9 up.", "Band gap (rVV10): none, as the valence and conduction bands overlap, by at least 0.48 eV. The density of states at the Fermi level, averaged over about 0.1 eV, is 0.31 per eV per atom. Its spin polarisation is 66%, in favour of the majority spin. But rVV10 puts europium's filled 4f states too high, which often closes a gap, and makes what is said of the two spins unreliable. The electrons here nearly fill whole bands, so the real crystal may well be a semiconductor."], "on_the_method": {"caveats": ["The density of states at the Fermi level, averaged over about 0.1 eV, is 0.31 per eV per atom. Its spin polarisation is 66%, in favour of the majority spin. But rVV10 puts europium's filled 4f states too high, which often closes a gap, and makes what is said of the two spins unreliable."]}}, "run_times": {"this_calculation": ["VASP, rVV10 single point, 14 runs (spin-polarised): from 4.1 min (18 atoms, 12 k-points, light settings) to 3.3 h (72 atoms, 16 k-points, light settings) on 32 vCPUs, summing to 7.3 h.", "The learned potential PET-OMat, finite-difference Hessian to precondition DFT's relaxation (18 atoms): 11 s on 4 vCPUs (Intel Xeon).", "VASP, rVV10 relaxation (18 atoms, 48 k-points, spin-polarised, 8 steps): 1.8 h on 32 vCPUs (AMD EPYC).", "VASP, rVV10 single point with band energies (18 atoms, 100 k-points, bands at 86 k-points, spin-polarised): 68 min on 32 vCPUs (AMD EPYC).", "Together these used 328 vCPU-hours."]}}